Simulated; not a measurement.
{"reaction": "SiH3(CH2tBu) → SiH3 + CH2tBu", "what": "Loss of CH2tBu from (neopentyl)silane as a radical, in the gas", "ligands": {"CH2tBu": "neopentyl"}, "about": "Each species is calculated as one uncharged molecule in vacuum, in its lowest form found, whatever its form in a real solid, liquid or vapour. Molecules are chosen to fill series, and some have never been made.", "series": ["Loss of X from SiH3X as a radical, in the gas", "Loss of CH2tBu from Si(CH2tBu)Z3 as a radical, in the gas"], "method": {"program": "The DFT code, in Gaussian basis sets, with all electrons and scalar relativity (X2C).", "structures": "Shapes, conformers and spins were searched with the learned potential OrbMol-v2. The lowest few of each spin were then relaxed in PBE0-D3(BJ), which also gave the harmonic vibrations. That used x2c-TZVPPall on C and H, and the energies' basis on other atoms.", "energies": "Single points on those structures, each with a search for lower electronic states, in x2c-TZVPPall (quadruple zeta from K on) with added diffuse functions, and with no counterpoise correction. Open shells are unrestricted, and so is a singlet where that lowers it. Each species has the spin that is lowest in ωB97M-V, which is the main method. ωB97M(2) is a double hybrid.", "CCSD(T)": "On restricted Hartree–Fock orbitals, in x2c-TZVPPall, plus MP2's change on going to x2c-QZVPPall with added diffuse functions. Hf to Hg instead have cc-pwCVTZ-PP and cc-pwCVQZ-PP, with core potentials. The valence is correlated, with any shells just under it, and the rest is frozen. It isn't extrapolated to a complete basis.", "thermal_terms": "An ideal gas at 1 bar, of rigid rotors with PBE0-D3(BJ)'s unscaled harmonic vibrations. The entropy of modes under about 100 cm⁻¹ is damped by Grimme's formula. Only one conformer counts, so entropies and free energies of floppy molecules are rough. All the methods share these terms, and the spin–orbit shift.", "charges_and_bond_orders": "Intrinsic charges and spin populations come from the DFT code's own form of intrinsic atomic orbitals, and bond orders are Wiberg–Mayer indices in similar orbitals.", "spin_orbit_coupling": "Only degenerate radicals' first-order lowering is counted, from their PBE0 orbitals, or for a free atom from the DFT code's built-in PBE atom."}, "check_against_measurements": "On 36 measured main-group bond enthalpies (nearly all to H, halogens or alkyls, and none of them to Ga or In), ωB97M-V is off by a mean of 10 kJ/mol (3.1%), and passes the marks that were set beforehand. Its changes between like molecules are 18% off, and 40 of the 40 clear ones have the right sign. The other methods' mean errors are PBE0-D3(BJ) 4.7% on 39, r²SCAN-D4 5.4% on 39, ωB97M(2) 3.3%, CCSD(T) 3.3% on 38. Cases that the two ωB97M functionals were probably fitted to don't count for those.", "check_of_the_search": "Of 139 random reactions that were searched again, with 2.5 times the effort and other random starts, 0 of 263 species and 2 of 32 saddles came out over 4 kJ/mol lower. The largest fall in a barrier was 41 kJ/mol (13%). The reaction enthalpies moved by a mean of 0.1 kJ/mol (0.04%). That leaves out 1 whose repeat hadn't ended.", "products_less_reactants": {"enthalpy_at_298_K_kJ_per_mol": {"ωB97M-V": 362.2, "PBE0-D3(BJ)": 342.1, "r²SCAN-D4": 323.8, "ωB97M(2)": 362.1, "CCSD(T)": 353.6}, "agreement": "The 5 values agree on its sign. They span 38 kJ/mol, or 11% of ωB97M-V's.", "its_parts_kJ_per_mol": {"ωB97M-V electronic energy": 379.2, "spin–orbit shift": 0.0, "PBE0-D3(BJ) zero-point energy": -22.7, "heating to 298 K": 5.7}, "PBE0-D3(BJ)_entropy_at_298_K_J_per_mol_K": 181, "ωB97M-V_Gibbs_energy_at_1_bar_kJ_per_mol": {"298 K": 308, "500 K": 271, "700 K": 233}, "D3(BJ)_dispersion's_part_of_PBE0's_value_kJ_per_mol": 11.6}, "the_broken_bond_in_PBE0-D3(BJ)": {"ligand": "CH2tBu", "distances_Å": {"Si–C": 1.881}, "bond_order": 0.94, "relaxed_force_constant_N_per_m": 273, "ligand's_intrinsic_charge_e": -0.24, "ligand's_Bader_charge_e": -0.67, "electronic_energy_to_part_the_unrelaxed_fragments_kJ_per_mol": 397, "their_relaxation_afterwards_kJ_per_mol": {"the rest": -2, "the ligand": -37}}, "ceilings_on_the_rate": {"method": "A rough ceiling, as no path was searched: the equilibrium constant, times the rate at which the two products would rejoin if every collision of hard spheres 5 Å across did so, and at most kT/h. A barrier to rejoining, a change of spin or the need to line up makes the real rate lower, perhaps by powers of ten. It's the forward rate alone, in the high-pressure limit, so a small molecule at a reactor's pressure can be far slower, and a surface far faster. The rates aren't checked against measurements, and an error of 10 kJ/mol changes one 8-fold at 300 °C. The methods share their entropies, whose error can be tenfold too, and isn't in the spread.", "200 °C": {"log10_of_the_rate_per_s": {"ωB97M-V": -20.5, "PBE0-D3(BJ)": -18.3, "r²SCAN-D4": -16.3, "ωB97M(2)": -20.5, "CCSD(T)": -19.6}, "spread_across_methods_in_powers_of_ten": 4.2, "in_ωB97M-V": {"set_by": "the products' parting", "ΔH_kJ_per_mol": 363, "log10_of_the_prefactor_of_exp(−ΔH/RT)_per_s": 19.5}}, "300 °C": {"log10_of_the_rate_per_s": {"ωB97M-V": -13.5, "PBE0-D3(BJ)": -11.7, "r²SCAN-D4": -10.0, "ωB97M(2)": -13.5, "CCSD(T)": -12.8}, "spread_across_methods_in_powers_of_ten": 3.5, "in_ωB97M-V": {"set_by": "the products' parting", "ΔH_kJ_per_mol": 363, "log10_of_the_prefactor_of_exp(−ΔH/RT)_per_s": 19.5}}, "400 °C": {"log10_of_the_rate_per_s": {"ωB97M-V": -8.6, "PBE0-D3(BJ)": -7.1, "r²SCAN-D4": -5.7, "ωB97M(2)": -8.6, "CCSD(T)": -8.0}, "spread_across_methods_in_powers_of_ten": 3.0, "in_ωB97M-V": {"set_by": "the products' parting", "ΔH_kJ_per_mol": 362, "log10_of_the_prefactor_of_exp(−ΔH/RT)_per_s": 19.5}}}, "species": [{"species": "SiH3(CH2tBu)", "name": "(neopentyl)silane", "formula": "C5H14Si", "spin": "singlet", "starts_relaxed": {"by the learned potential": 24, "by DFT, until clearly higher": 2}, "in_PBE0-D3(BJ)": {"bonds_to_the_centre": [{"ligand": "H", "count": 3, "distances_Å": {"Si–H": 1.488}, "bond_order": 0.96, "relaxed_force_constant_N_per_m": 279, "ligand's_intrinsic_charge_e": -0.12}, {"ligand": "CH2tBu", "count": 1, "distances_Å": {"Si–C": 1.881}, "bond_order": 0.94, "relaxed_force_constant_N_per_m": 273, "ligand's_intrinsic_charge_e": -0.24}], "angles_degrees": {"C–Si–H": [109, 112, 113], "H–Si–H": [108]}, "centre's_charge_e": {"intrinsic": 0.62, "Bader": 2.71}, "dipole_moment_D": 0.96, "highest_filled_level_eV": -8.37, "orbital_gap_eV": 8.13, "zero_point_energy_kJ_per_mol": 457.4, "entropy_at_298_K_J_per_mol_K": 376, "strongest_harmonic_infrared_bands_[cm⁻¹,km/mol]": [[930, 214], [951, 66], [2210, 309], [3035, 61], [3114, 124]], "atoms_Å": "Si 0.000 0.000 0.000; H 0.138 -1.473 0.156; H -0.326 0.279 -1.424; H -1.155 0.441 0.827; C 1.337 2.943 -0.783; C 1.698 2.345 0.573; C 0.756 2.895 1.640; C 3.131 2.741 0.926; C 1.614 0.810 0.525; H 1.976 2.542 -1.574; H 0.300 2.731 -1.054; H 1.460 4.029 -0.770; H 0.994 2.480 2.623; H 0.843 3.982 1.705; H -0.286 2.656 1.419; H 3.425 2.323 1.891; H 3.834 2.376 0.173; H 3.233 3.828 0.984; H 2.383 0.428 -0.158; H 1.869 0.405 1.511"}}, {"species": "SiH3", "name": "silyl radical", "formula": "H3Si", "spin": "doublet", "⟨S²⟩_in_ωB97M-V": 0.751, "starts_relaxed": {"by the learned potential": 16, "by DFT, until clearly higher": 3}, "in_PBE0-D3(BJ)": {"bonds_to_the_centre": [{"ligand": "H", "count": 3, "distances_Å": {"Si–H": 1.485}, "bond_order": 0.98, "relaxed_force_constant_N_per_m": 282, "ligand's_intrinsic_charge_e": -0.1}], "angles_degrees": {"H–Si–H": [111]}, "centre's_charge_e": {"intrinsic": 0.3, "Bader": 2.0}, "centre's_intrinsic_spin_population": 1.01, "dipole_moment_D": 0.01, "highest_filled_level_eV": -6.4, "orbital_gap_eV": 3.84, "zero_point_energy_kJ_per_mol": 55.4, "entropy_at_298_K_J_per_mol_K": 217, "strongest_harmonic_infrared_bands_[cm⁻¹,km/mol]": [[746, 54], [925, 114], [2195, 7], [2235, 209]], "atoms_Å": "Si 0.000 0.000 0.000; H 1.078 -0.775 -0.666; H 0.330 1.447 0.047; H -0.283 -0.531 1.358"}}, {"species": "CH2tBu", "name": "neopentyl radical", "formula": "C5H11", "smiles": "[CH2]C(C)(C)C", "spin": "doublet", "⟨S²⟩_in_ωB97M-V": 0.753}], "run_times": ["search over shapes, conformers and spins, with the learned potential OrbMol-v2, 3 runs (4 to 20 atoms): 11 to 42 s each on 4 vCPUs (AMD EPYC).", "PBE0-D3(BJ) relaxations and vibrations, in the DFT code (20 atoms): 86 s on 8 vCPUs (AMD EPYC).", "single points in four functionals, with PBE0's charges and bond orders, in the DFT code (20 atoms): 85 s on 8 vCPUs (AMD EPYC).", "PBE0-D3(BJ) relaxations and vibrations, in the DFT code, 2 runs (4 to 16 atoms): 10 to 80 s each on 4 vCPUs (AMD EPYC).", "single points in four functionals, with PBE0's charges and bond orders, in the DFT code, 2 runs (4 to 16 atoms): 11 to 75 s each on 4 vCPUs (AMD EPYC).", "CCSD(T) in a triple-zeta basis, and MP2 in a quadruple-zeta one, in the DFT code, 2 runs (16 to 20 atoms): 171 to 175 s each on 16 vCPUs (AMD EPYC).", "CCSD(T) in a triple-zeta basis, and MP2 in a quadruple-zeta one, in the DFT code (4 atoms): 4 s on 4 vCPUs (AMD EPYC).", "PBE0-D3(BJ) single points of the two unrelaxed fragments, in the DFT code (4 atoms): 9 s on 4 vCPUs (AMD EPYC)."]}